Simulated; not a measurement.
{"formula": "SrNi2TeO6", "space_group": "R3", "property": "band gap", "method": {"name": "HSE06, without phonons or spin–orbit coupling, but for the values that name the coupling", "program": "dft", "known_error": "In our tests on 44 magnetic insulators of 3d metals, HSE06 missed the measured gap, mostly an edge of absorption, by 0.7 eV on average, and was usually too wide."}, "notes": ["The least direct gap is taken within one spin.", "HSE06's band edges were sought on its k-mesh, at points where the ground state's bands lie at or near their edges, and where its own levels pointed to a narrower gap. So a place that symmetry doesn't fix is usually taken from those bands, and is only rough.", "Excitations within a partly filled d shell can absorb light far below this gap.", "That is with the moments along c, and is only an estimate, since a magnet's band edges may be other states in the two methods.", "Coordinates of k are in the reciprocal axes of the conventional cell.", "The remaining notes are on the crystal's structure and ground state.", "r²SCAN+U can choose the wrong magnetic order, or give one to a crystal that really has none."], "values": {"band_gap_eV": 3.64, "gap_type": "between opposite spins", "valence_top_at": "near k = (0, 0, 1.07)", "conduction_bottom_at": "Γ", "least_direct_gap_eV": 3.83, "least_direct_gap_at": "Γ", "band_gap_with_spin_orbit_eV": 3.63, "sizes_of_the_largest_moments_within_atomic_spheres_μB": {"Ni": 1.71}}, "structure": {"cell": {"a": 5.341, "c": 14.551}, "sites": [["Sr", "3a", 0, 0, 0], ["Ni", "3a", 0, 0, 0.2124], ["Ni", "3a", 0, 0, 0.7237], ["Te", "3a", 0, 0, 0.5262], ["O", "9b", 0.0016, 0.6808, 0.462], ["O", "9b", 0.1, 0.3633, 0.281]], "relaxed_in": "r²SCAN+U (U = 2.4 eV on Ni)", "starting_structure": "a calculated one from the Open Quantum Materials Database"}, "ground_state": {"method": "r²SCAN+U", "program": "dft", "energy_above_hull_meV_per_atom": 67, "band_gap_eV": 2.63, "band_gap_with_spin_orbit_eV": 2.62, "magnetic_order": "ferrimagnetic"}, "notes_on_the_results": {"notes": ["The valence top is in the spin of the positive moments, and the conduction bottom in the other.", "The gap with spin–orbit coupling is HSE06's, less the 0.01 eV that the coupling takes from the gap in r²SCAN+U on this structure.", "The remaining notes are on the crystal's structure and ground state.", "The crystal lies 67 meV per atom above another structure of this formula, one from our own calculations in space group C2/m.", "Its opposed Ni moments are equal, as in an antiferromagnet, and it counts as ferrimagnetic only because no symmetry relates their sites."]}, "run_times": {"this_property": ["HSE06 single point with band energies (10 atoms, 4×4×4 k-mesh, bands at 2 k-points, spin-polarised): 47 s on 16 vCPUs (AMD EPYC)."]}}